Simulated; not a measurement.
{"formula": "C20H12FeN8Pt", "space_group": "P-1", "property": "relaxed structure and formation energy", "method": {"name": "r²SCAN+rVV10", "program": "dft", "known_error": "On molecular and organic crystals with hydrogen in our tests, none with a Hubbard U, it put 14 formation energies 0.1 eV per atom below their measured enthalpies, and made volumes 5% too small, on average. Its competing phases and elements may have used one too. Put on one zero, their energies agreed within 0.13 meV per atom in nine of ten, but about one magnetic run in fifty ended in another state."}, "notes": ["The values with spin–orbit coupling rest on a further run, with no atom moved. All the others leave it out.", "The hull is built from a list of measured and predicted phases of these elements, in the same method. Most of those were relaxed by a learned potential and then loosely by DFT, which in a few left the potential's cell as it was.", "In our tests the cohesive energies of 22 transition metals missed by 0.4 eV per atom on average, and a compound carries its elements' errors in proportion.", "The formation energy leaves out zero-point energy, which matters with so much hydrogen.", "An organic compound can lie far above the hull and still keep, since its bonds change only over high barriers.", "The groups are judged by their atoms' distances, and leave out bonds to metals.", "A label such as C1 counts that element's sites, in the structure's order.", "Our list of phases has no other structure of this formula, so none was compared.", "The gap in r²SCAN+rVV10 is typically 20 to 30% too narrow, by our tests."], "values": {"formation_energy_eV_per_atom": 0.082, "energy_above_hull_meV_per_atom": 250, "cohesive_energy_eV_per_atom": 5.43, "band_gap_eV": 1.65, "gap_is_direct": true, "least_direct_gap_eV": 1.65, "density_g_per_cm3": 2.25, "volume_Å3_per_atom": 10.8, "magnetic_order": "none", "list_of_orders": [{"order": "spins opposed in all of the Fe–Fe pairs at 7.06 Å and none at 9.92 Å (3.3 μB on Fe)", "energy_meV_per_magnetic_atom": -7.9}, {"order": "spins opposed in all of the Fe–Fe pairs at 7.06 Å and all at 9.92 Å (3.3 μB on Fe)", "energy_meV_per_magnetic_atom": -7.4}, {"order": "spins opposed in half of the Fe–Fe pairs at 7.06 Å and all at 9.92 Å (3.3 μB on Fe)", "energy_meV_per_magnetic_atom": -1.3}, {"order": "spins opposed in half of the Fe–Fe pairs at 7.06 Å and none at 9.92 Å (3.3 μB on Fe)", "energy_meV_per_magnetic_atom": -0.2}, {"order": "parallel spins (3.3 μB on Fe)", "energy_meV_per_magnetic_atom": 0}], "formation_energy_with_spin_orbit_eV_per_atom": 0.083, "band_gap_with_spin_orbit_eV": 1.6, "least_direct_gap_with_spin_orbit_eV": 1.6, "covalent_groups_of_non_metals_per_formula_unit": {"C8H6N2": 2, "CN": 4}, "dimensions_of_bonding": 2, "is_polar": false, "nearest_neighbours_Å": {"C–H": 1.08, "C–N": 1.16, "C–C": 1.37, "Fe–N": 1.89, "Pt–C": 1.97}, "neighbours": {"Fe": "6 N (4 at 1.89 and 2 at 1.96 Å) [FeN₆ octahedron]", "Pt": "4 C at 1.97 Å [PtC₄ square]", "C1 and C4": "3 C at 1.40 to 1.41 Å", "C2, C3, C7 and C8": "1 H at 1.08 to 1.09 Å and 2 C at 1.37 to 1.41 Å (C–C–C 119 to 121°)", "C5 and C6": "1 H at 1.08 to 1.09 Å, 1 N at 1.31 to 1.32 Å and 1 C at 1.41 Å (N–C–C 123 to 125°)", "C9 and C10": "1 N at 1.16 Å and 1 Pt at 1.97 Å (N–C–Pt 175°)", "N1": "1 C at 1.32 Å, 1 N at 1.36 Å (C–N–N 121°) and 1 Fe at 1.96 Å", "N2 and N4": "1 C at 1.16 Å and 1 Fe at 1.89 Å (C–N–Fe 170 to 171°)", "N3": "1 C at 1.31 Å and 1 N at 1.36 Å (C–N–N 118°)", "H1, H2, H3, H4, H5 and H6": "1 C at 1.08 to 1.09 Å"}, "lowest_mixture_of_other_formulas": [{"formula": "C", "share_of_atoms": 0.405}, {"formula": "C3H6N6", "space_group": "P2_1/c", "share_of_atoms": 0.357, "formation_energy_eV_per_atom": -0.23}, {"formula": "NH3", "space_group": "P2_13", "share_of_atoms": 0.191, "formation_energy_eV_per_atom": -0.365, "structure_is_from": "the Materials Project"}, {"formula": "FePt", "space_group": "P4/mmm", "share_of_atoms": 0.048, "formation_energy_eV_per_atom": -0.333, "structure_is_from": "the Materials Project"}], "energy_above_that_mixture_meV_per_atom": 250}, "measured": ["Measured at 200 K: a = 7.126 Å, b = 7.172 Å, c = 10.173 Å, α = 71.02°, β = 75.18° and γ = 89.95° (Hiiuk et al., Dalton transactions, 2020; COD 7703847). The relaxed volume is 4.1% smaller. In the measured cell, the relaxed fractional coordinates put every atom but H within 0.13 Å of its measured place, and every H within 0.27 Å. A measured place of H is often rough, above all where it was found with X-rays, which hardly see H and put it too near the atom that it is bonded to. One C atom's nearest N in the measured crystal lies at 1.12 Å, and in the relaxed one those two lie 1.16 Å apart. Either the calculation or the measurement may be at fault, since published coordinates are often much less sure than the cell.", "Measured: volume 11.27 Å³/atom (200 K, diffraction)."], "structure": {"cell": {"a": 7.058, "b": 7.068, "c": 9.916, "alpha": 72.4, "beta": 74.95, "gamma": 89.86}, "sites": [["Fe", "1a", 0, 0, 0], ["Pt", "1e", 0.5, 0.5, 0], ["C", "2i", 0.0571, 0.2393, 0.4907], ["C", "2i", 0.0802, 0.6138, 0.7109], ["C", "2i", 0.0805, 0.3221, 0.3391], ["C", "2i", 0.1308, 0.7806, 0.4091], ["C", "2i", 0.1407, 0.8612, 0.2589], ["C", "2i", 0.213, 0.1738, 0.5536], ["C", "2i", 0.2677, 0.6332, 0.6109], ["C", "2i", 0.295, 0.7168, 0.4618], ["C", "2i", 0.3057, 0.6997, 0.9762], ["C", "2i", 0.3188, 0.3063, 0.9777], ["N", "2i", 0.0161, 0.0916, 0.7896], ["N", "2i", 0.188, 0.8145, 0.9733], ["N", "2i", 0.1968, 0.1073, 0.6946], ["N", "2i", 0.2033, 0.1929, 0.974], ["H", "2i", 0.0635, 0.5477, 0.8275], ["H", "2i", 0.2254, 0.3368, 0.2626], ["H", "2i", 0.2803, 0.8841, 0.176], ["H", "2i", 0.3602, 0.178, 0.4828], ["H", "2i", 0.3908, 0.5798, 0.6544], ["H", "2i", 0.439, 0.7348, 0.3838]], "relaxed_in": "r²SCAN+rVV10", "before_relaxation": {"source": "a measured one from the Crystallography Open Database", "space_group": "P-1", "cell": {"a": 7.126, "b": 7.172, "c": 10.173, "alpha": 71.02, "beta": 75.18, "gamma": 89.95}, "sites": [["Fe", "1a", 0, 0, 0], ["Pt", "1e", 0.5, 0.5, 0], ["C", "2i", 0.0626, 0.2371, 0.4934], ["C", "2i", 0.0687, 0.6271, 0.7083], ["C", "2i", 0.0866, 0.3122, 0.3431], ["C", "2i", 0.1207, 0.778, 0.4113], ["C", "2i", 0.1314, 0.8557, 0.263], ["C", "2i", 0.2162, 0.1732, 0.5597], ["C", "2i", 0.2554, 0.6415, 0.613], ["C", "2i", 0.2818, 0.7174, 0.4664], ["C", "2i", 0.3043, 0.702, 0.9776], ["C", "2i", 0.3169, 0.3076, 0.9786], ["N", "2i", 0.0198, 0.097, 0.7899], ["N", "2i", 0.192, 0.8123, 0.9763], ["N", "2i", 0.2028, 0.1119, 0.6965], ["N", "2i", 0.2046, 0.1983, 0.9749], ["H", "2i", 0.0523, 0.5754, 0.8075], ["H", "2i", 0.2085, 0.3202, 0.2796], ["H", "2i", 0.2538, 0.875, 0.1977], ["H", "2i", 0.3385, 0.1759, 0.4982], ["H", "2i", 0.3608, 0.5993, 0.6497], ["H", "2i", 0.4052, 0.7289, 0.4037]]}}, "notes_on_the_results": {"notes": ["DFT reaches this structure both by itself and after a learned potential has taken the relaxation's first steps. No distortion of lower symmetry was looked for, except any that an order of spins or orbitals brings, so the crystal may be unstable against one.", "The strongest bonds, judged by their lengths, form layers, and the shortest contact between those is H–H at 2.61 Å. Between atoms other than H it is C–C at 3.42 Å.", "The formation energy is relative to ferromagnetic bcc Fe, fcc Pt, graphite, N₂ molecules and H₂ molecules.", "This is the lowest state found from 15 collinear starts. The list's distances and energies, per Fe, are from rougher runs with fewer k-points, on one structure close to the final one. With the two compared states relaxed and with the full k-points, this state lies 783 meV per Fe below parallel spins. The list leaves out further states, from +0.4 up.", "The band gap is direct, at Γ."]}, "run_times": {"relaxation_and_ground_state": ["The learned potential PET-OMat, first guess at the structure, which DFT may not use (42 atoms): 26 s on 4 vCPUs (AMD EPYC).", "r²SCAN+rVV10 single point, 28 runs: from 9 s (42 atoms, 32 k-points, light settings) to 74 s (42 atoms, 96 k-points, spin-polarised) on 16 vCPUs, summing to 14 min.", "r²SCAN+rVV10 relaxation, 15 runs: from 18 s (42 atoms, 48 k-points, 2 steps) to 5.3 min (84 atoms, 24 k-points, spin-polarised, 13 steps) on 16 vCPUs, summing to 17 min.", "r²SCAN+rVV10 single point with band energies, 2 runs (42 atoms, 30 k-points): 11 s (bands at 23 k-points) and 21 s (bands at 106 k-points) on 16 vCPUs (AMD EPYC).", "r²SCAN+rVV10+SOC single point with band energies (42 atoms, 18 k-points, bands at 13 k-points): 25 s on 16 vCPUs (AMD EPYC).", "Together these used 8.6 vCPU-hours."]}}